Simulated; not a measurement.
{"formula": "C10H17O2PS", "space_group": "C2", "property": "spin–orbit splittings at the band edges", "method": {"name": "r²SCAN with spin–orbit coupling", "program": "dft", "known_error": "In our tests on 11 semiconductors with no atom heavier than tellurium, r²SCAN's split-off energies were typically 5% under the measured ones (in Carrier and Wei, arXiv:cond-mat/0403409), while its gaps are usually too narrow, and its spin splittings have had only one test against measurement (Sakano et al., arXiv:1205.3005)."}, "notes": ["The bands, and so the gap, were made self-consistent with spin–orbit coupling, with no atom moved.", "Coordinates of k are in the reciprocal axes of the conventional cell.", "The remaining notes are on the crystal's structure and ground state.", "In a crystal of molecules, the gap in r²SCAN+rVV10 was typically 35 to 45% narrower than by G₀W₀ in our tests."], "structure": {"cell": {"a": 14.752, "b": 7.31, "c": 10.333, "beta": 93.62}, "sites": [["C", "4c", 0.0034, -0.0033, 0.1786], ["C", "4c", 0.0733, 0.6947, 0.6734], ["C", "4c", 0.0977, 0, 0.802], ["C", "4c", 0.1001, 0.1664, 0.6059], ["C", "4c", 0.1278, 0.8691, 0.6927], ["C", "4c", 0.13, 0.1863, 0.7474], ["C", "4c", 0.1574, 0.9592, 0.9256], ["C", "4c", 0.2077, 0.7465, 0.3353], ["C", "4c", 0.2304, 0.826, 0.722], ["C", "4c", 0.2345, 0.2033, 0.7768], ["H", "4c", 0.0207, 0.1082, 0.1145], ["H", "4c", 0.0039, 0.7254, 0.6378], ["H", "4c", 0.0233, 0.8673, 0.1357], ["H", "4c", 0.0439, 0.0145, 0.2701], ["H", "4c", 0.0276, 0.1968, 0.5914], ["H", "4c", 0.0722, 0.62, 0.7649], ["H", "4c", 0.0956, 0.2996, 0.7924], ["H", "4c", 0.1048, 0.6068, 0.6033], ["H", "4c", 0.1374, 0.2519, 0.5408], ["H", "4c", 0.136, 0.7323, 0.3017], ["H", "4c", 0.1469, 0.8213, 0.9629], ["H", "4c", 0.1489, 0.0611, 1.0012], ["H", "4c", 0.1864, 0.9508, 0.4489], ["H", "4c", 0.2209, 0.6481, 0.4148], ["H", "4c", 0.2311, 0.3407, 0.3641], ["H", "4c", 0.2404, 0.6861, 0.757], ["H", "4c", 0.2475, 0.3077, 0.8517], ["P", "4c", 0.2349, 0.4831, 0.1481], ["O", "4c", 0.1153, 0.9771, 0.5746], ["O", "4c", 0.2266, 0.9274, 0.3787], ["S", "4c", 0.1158, 0.4599, 0.0556]], "relaxed_in": "r²SCAN+rVV10", "starting_structure": "a measured one from the Crystallography Open Database"}, "values": {"r²SCAN_gap_without_the_coupling_eV": 5.26, "r²SCAN_gap_with_the_coupling_eV": 5.26, "valence_top_at": "near k = (0.67, 0, −0.5)", "conduction_bottom_at": "Γ", "valence_spin_splitting_meV": 6, "conduction_spin_splitting_meV": 0, "conduction_spin_splitting_coefficient_α_eV_Å": "under 0.05"}, "ground_state": {"method": "r²SCAN+rVV10", "program": "dft", "energy_above_hull_meV_per_atom": 137, "magnetic_order": "none"}, "notes_on_the_results": {"notes": ["Without the coupling, neither edge is a threefold level that lies clear of the other bands, so no split-off energy is given.", "Spins at the valence edge: the band's two branches lie 6.4 meV apart. The edge lies 0.142 Å⁻¹ from the zone-boundary point k = (1, 0, −0.5), where time reversal makes them meet, and 11 meV higher than the band there. That is more than the splitting, so the edge has been moved by something else, and no linear coefficient describes it.", "Spins at the conduction edge: the band's two branches lie within 1 meV of each other. Near Γ they have no splitting that is linear in k, or one with a coefficient under 0.05 eV Å."]}, "run_times": {"this_property": ["r²SCAN single point, 2 runs (62 atoms): 6 s (24 k-points) and 20 s (72 k-points) on 16 vCPUs.", "r²SCAN single point with band energies, 3 runs (62 atoms, 24 k-points): from 15 s (bands at 11 k-points) to 21 s (bands at 45 k-points) on 16 vCPUs (Intel Xeon), summing to 55 s.", "r²SCAN+SOC single point with band energies (62 atoms, 24 k-points, with a search for the band edges over many further k-points): 1.9 min on 16 vCPUs (Intel Xeon).", "Together these used 51 vCPU-minutes."]}}